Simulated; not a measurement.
{"formula": "Ba2Zn2Si3", "space_group": "Cmcm", "property": "optical response and colour of a metal", "method": {"name": "r²SCAN", "program": "dft", "known_error": "In our tests on 21 metals, its reflectance near 633 nm missed the measured one by 4 percentage points in the median, but by 19 to 28 in copper, TiN and AuAl₂, and in an earlier test by 38 in VN."}, "notes": ["The spectrum is that of independent particles, without local fields or spin–orbit coupling. The free electrons' damping isn't calculated, but taken as 0.1 eV. The transitions between bands are smeared by 0.1 eV, and their lifetimes, which would smooth peaks and dips, are left out.", "A reflectance is a flat surface's at normal incidence, and the colour is that of its mirror reflection in daylight. They and ε are means over polarisations. The film is free-standing and has that mean ε, and the sunlight is AM1.5G. The sphere is far smaller than the wavelength, and a value for a range is a mean over photon energy.", "The lowest plasmon is taken as the first energy at which ε₁ rises through zero with an ε₂ under 2, or under 5 if that zero is sharp. The strongest peak of energy loss can lie far higher. Over 8 eV ε₁ often grazes zero, so the plasmon can be many eV wide, and another zero could have counted. Its energy hasn't been tested against measurement."], "structure": {"cell": {"a": 5.099, "b": 18.866, "c": 6.857}, "sites": [["Ba", "4c", 0, 0.0517, 0.25], ["Ba", "4c", 0, 0.8395, 0.25], ["Zn", "8f", 0, 0.3192, 0.5592], ["Si", "4c", 0, 0.2262, 0.25], ["Si", "8f", 0, 0.4439, 0.078]], "relaxed_in": "r²SCAN", "starting_structure": "a calculated one from the Alexandria database"}, "values": {"unscreened_plasma_energy_of_free_electrons_eV": 2.46, "least_unscreened_plasma_energy_over_polarisations_eV": 1.26, "polarisation_of_plasmon_and_onset": "along a", "lowest_plasmon_eV": 12.18, "interband_onset_eV": null, "reflectance_percent": {"450 nm": 54, "550 nm": 56, "633 nm": 48, "650 nm": 48}, "permittivity_at_633_nm": {"ε1": 16, "ε2": 19}, "interband_ε2": {"0.5 eV": 26, "0.75 eV": 17, "1 eV": 12, "1.25 eV": 14, "1.5 eV": 15, "2 eV": 20, "3 eV": 18, "5 eV": 6.9}, "colour_CIELAB": {"L*": 78, "a*": -5, "b*": 0, "C*": 5}, "sunlight_absorbed_by_an_opaque_piece_percent": 50, "daylight_through_a_10_nm_film_percent": 16, "width_of_hyperbolic_range_eV": 0.0, "absorption_of_a_small_sphere_in_water_um2_per_um3": {"400 to 700 nm": 11, "700 to 1350 nm": 4.9}, "mean_interband_ε2_from_800_to_2500_nm": 15}, "ground_state": {"method": "r²SCAN", "program": "dft", "energy_above_hull_meV_per_atom": 129, "magnetic_order": "none"}, "notes_on_the_results": {"notes": ["The free electrons' plasma energy is 2.46 eV (3.2 along a, 1.3 along b and 2.5 along c). The plasmon is given for light polarised along a, where the crystal conducts best. That polarisation's ε₁ first rises through zero at 1.01 eV, but with an ε₂ of 9.6 that is too damped to count as a plasmon. The lowest zero that is sharp, or has little loss, is the plasmon at 12.18 eV.", "Up to 8 eV, the mean ε₂ of the transitions between bands has a local peak of 30 at 2.3 eV. For light polarised along a, the ε₂ of the transitions between bands is already over 1 at 0.3 eV, the lowest energy that is looked at, so no onset is given. A clear window, in which it stays under 1 just above the plasmon, is looked for only where the plasmon lies under 5 eV.", "At 633 nm, depending on the polarisation, it reflects 43% along a, 51% along b and 51% along c, a contrast of 8 points.", "Between 0.5 and 5 eV, a small sphere of it in water absorbs with its most prominent peak at 0.96 eV, where its cross-section for each volume is 5.7 μm² per μm³ and ε is −2.7 + 9.6i for the polarisation that absorbs most. By 5 eV that cross-section has risen further, to 76. The sphere's plasmon needs ε₁ near −3.5 and a small ε₂.", "From 2.40 eV to 3.39 eV, ε₁ is negative for one polarisation and positive for another, and that is the widest of several such stretches. But to count as hyperbolic it has to be larger in size than ε₂ in both, and no such range is 0.05 eV wide. Within that stretch it comes nearest at 2.68 eV, where ε is 1.4 + 14i along a, −2.5 + 26i along b and −0.50 + 22i along c."]}, "run_times": {"this_property": ["r²SCAN single point with independent-particle optics (14 atoms, 200 k-points, 100-point k-mesh for the optics, 170 bands, k·p interpolation between the k-points): 3.3 min on 4 vCPUs (Intel Xeon)."]}}